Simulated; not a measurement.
{"formula": "LiGaTe2", "space_group": "I-42d", "property": "relaxed structure and ground state", "method": {"name": "BLYP", "program": "dft", "in_general": "The crystal is relaxed with density functional theory in a plane-wave PAW code, using BLYP, a GGA functional, with spin. DFT starts from a learned potential's guess (PET-MAD or PET-OMat) where that lies near the starting structure, and from the starting structure too where the guess goes far. A few collinear magnetic orders are tried wherever a moment survives, and the relaxation keeps the starting symmetry unless such an order lowers it. All this is at 0 K, for perfectly ordered crystals, without zero-point energy, spin–orbit coupling, a Hubbard U or long-range dispersion forces.", "caveats": ["Spin–orbit coupling, which is left out, may narrow this gap. In our tests on 257 tellurides, pooled over methods from PBE and r²SCAN to hybrids and G₀W₀, it took 0.2 eV off the gap in the median, and up to 0.6."]}, "values": {"volume_Å3_per_atom": 32.65, "density_g_per_cm3": 4.22, "formation_energy_eV_per_atom": -0.728, "band_gap_eV": 1.31, "least_direct_gap_eV": 1.31, "magnetic_order": "none"}, "structure": {"cell": {"a": 6.513, "c": 12.317}, "sites": [["Li", "4a", 0, 0, 0], ["Ga", "4b", 0, 0, 0.5], ["Te", "8d", 0.2645, 0.25, 0.125]], "relaxed_in": "BLYP", "starting_structure": "a calculated one from the Materials Project", "before_relaxation": {"space_group": "I-42d", "cell": {"a": 6.357, "c": 11.859}, "sites": [["Li", "4a", 0, 0, 0], ["Ga", "4b", 0, 0, 0.5], ["Te", "8d", 0.2661, 0.25, 0.125]]}}, "notes_on_the_results": {"notes": ["Relaxed LiGaTe₂: space group I-42d, 8 atoms in the primitive cell, 32.65 Å³ per atom, 4.22 g/cm³", "Neighbours: Li has 4 Te at 2.83 Å [LiTe₄ tetrahedron, angles 107 to 114°]. Ga has 4 Te at 2.72 Å [GaTe₄ tetrahedron]. Te has 2 Ga at 2.72 Å and 2 Li at 2.83 Å.", "Formation energy: −0.728 eV per atom, from bcc Li (space group Im-3m), α-Ga (space group Cmce) and trigonal Te (space group P3_121).", "Magnetism: no moments survive from a start with parallel spins.", "Band gap (BLYP): 1.31 eV, direct, at Γ. Spin–orbit coupling, which is left out, may narrow this gap. In our tests on 257 tellurides, pooled over methods from PBE and r²SCAN to hybrids and G₀W₀, it took 0.2 eV off the gap in the median, and up to 0.6."]}, "run_times": {"this_calculation": ["BLYP single point, 2 runs (8 atoms): 7 s (36 k-points, spin-polarised) and 7 s (147 k-points) on 4 vCPUs (AMD EPYC).", "BLYP relaxation (8 atoms, 36 k-points, 6 steps): 11 s on 4 vCPUs (AMD EPYC).", "BLYP single point with band energies, 2 runs (8 atoms, 32 k-points): 4 s (bands at 3 k-points) and 8 s (bands at 39 k-points) on 4 vCPUs (AMD EPYC).", "Together these used 2.5 vCPU-minutes."]}}